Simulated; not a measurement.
{"formula": "GaAs", "space_group": "F-43m", "property": "point defect", "of": {"defect": "Hf on Ga's site"}, "method": {"name": "DD-RSH-CAM supercell at one k-point, with the atoms relaxed from where r²SCAN left them after a search in PBEsol, and corrected for its size, with r²SCAN's changes of energy in a larger supercell of 128 atoms", "program": "VASP 6.6.1, with our DFT code for the band gap and the permittivities, and pydefect 0.10.1 for the correction", "known_error": "Seventeen donors' levels were 0.19 eV from measured ones on average, but the six deeper than 0.1 eV were 0.4 off and the worst 1.7; those tests had no larger supercell and no relaxation in the hybrid. This method failed a later check on impurities of many sorts, though it would have passed without the cases in Ge. It missed 6 of 24 measured levels, and we allowed at most a fifth. With each missed one put at a band edge, it was off by 19% of the gap on average, and a guess of mid-gap by 28%. That leaves out 82 more, which it hadn't settled or hadn't been run for. Of the 17 in hosts other than Ge it missed 3, and was off by 14%, against that guess's 25%."}, "notes": ["VASP then relaxed the perfect cell and five of the defect's structures in DD-RSH-CAM, on the same lattice. The perfect cell's atoms hardly moved. The valence-band top is the perfect cell's highest level, moved by r²SCAN's step from its k-point to the true top, and the gap of 1.5 eV is DD-RSH-CAM's by our DFT code. DD-RSH-CAM's share of exact exchange falls from 100% at short range to 9% at long range, which is the inverse of the crystal's electronic permittivity, and is half way between at 0.4 Å.", "Where Hf has a partly filled d or f shell, its levels are less sure, since its starting structures and spins come from semilocal functionals, and a hybrid too can misplace such a shell.", "Only the nearest neighbours are listed, so longer bonds may be left out.", "Spin–orbit coupling is left out, though it is strong in the 5d shell of Hf, so any level or spin that involves that shell is less sure."], "values": {"host_band_gap_eV": 1.53, "stable_charges": [1, 0], "transition_levels": [{"charges": "+1/0", "above_valence_band_eV": 1.37, "below_conduction_band_eV": 0.16}], "capture_of_a_carrier": {"charge_before": 0, "captures": "hole", "zero_phonon_line_eV": 1.37, "relaxation_energy_eV": 0.12, "mean_phonon_energy_meV": 24, "huang_rhys_factor": 4.9, "classical_barrier_to_nonradiative_capture_eV": 3.32, "emission_peak_if_radiative_eV": 1.25, "emission_width_at_300_K_eV": 0.19}}, "structure": {"cell": {"a": 5.666}, "sites": [["Ga", "4a", 0, 0, 0], ["As", "4c", 0.25, 0.25, 0.25]], "relaxed_in": "r²SCAN", "starting_structure": "a measured one from the Crystallography Open Database"}, "ground_state": {"method": "r²SCAN", "program": "our DFT code", "energy_above_hull_meV_per_atom": 0, "magnetic_order": "none"}, "notes_on_the_results": {"notes": ["Charges from +1 to −3 were calculated, in a supercell of 54 atoms whose images lie 12.0 Å apart. There, at one mean-value k-point, away from Γ, VASP relaxed 21 defect structures with PBEsol, and then, with r²SCAN, the best at each charge that the defect held. A relaxation stops, often at its first step in the second functional, once it is predicted to gain under 4 meV more in the first or 8 meV in the second, and that gain is counted. One that runs out of steps may have up to 50 meV left. The size correction (after Kumagai and Oba) uses a static permittivity of 13.6.", "With r²SCAN, VASP also relaxed the states that are stable or nearly so in a larger supercell, of 128 atoms whose images lie 16.0 Å apart, and corrected them likewise. That changed their energies by −0.05 eV at +1 and −0.07 eV at 0. DD-RSH-CAM wasn't run in that cell, and its energies at those charges are given the same changes.", "As the Fermi level rises through the gap, the defect's charge goes from +1 to 0. (+1/0) lies 1.37 eV above the valence-band top and 0.16 eV below the conduction-band bottom. No negative state was found to be stable in the gap (though the crossing (0/−1) lies only 0.48 eV inside the conduction band).", "Counting from the valence-band top, the study from r²SCAN's energies, in HSE06's gap of 1.4 eV, has (+1/0) at 1.25 eV. That puts (+1/0) 0.10 eV below HSE06's conduction-band bottom.", "At a charge of +1, it has 4 As at 2.55 Å, where Ga had 4 As at 2.45 Å. At a charge of 0, with one unpaired electron and 73% of the atoms' spin on one Hf, it has 4 As at 2.55 Å, where Ga had 4 As at 2.45 Å.", "The defect's own relaxation in DD-RSH-CAM gained 0.01 eV at +1, 0.01 eV at 0, 0.01 eV at −1, 0.02 eV at −2 and 0.02 eV at −3.", "At a charge of 0 the defect can capture a hole from the valence-band top, which frees 1.37 eV. The atoms then move, by 2.0 amu^½ Å in mass-weighted distance, and give 0.12 eV to phonons, so the emission peaks at 1.25 eV. Of that relaxation, 0.04 eV is the correction for the cell's size, mostly for the ions' polarisation beyond it. The motion and its forces are only those within the cell. By the forces that set off that motion, the phonons' mean energy is 24 meV, and so the Huang–Rhys factor is 4.9. That makes the band 0.13 eV wide at half its height in the cold, and 0.19 eV at 300 K. The two states' parabolas cross 3.3 eV up, which is the classical barrier to capture without light. Any error in DD-RSH-CAM's gap passes into these energies. Stiff modes rule the phonons' mean energy, so the Huang–Rhys factor is a lower bound. This isn't the light of a transition within Hf's own d or f shells, which wasn't calculated. This hybrid's light wasn't checked against measurement.", "The functionals r²SCAN, HSE06 and DD-RSH-CAM agree that this defect can turn positive (a donor level), and that it is stable at a charge of +1 and 0. A level counts here however deep it is, and needn't dope the crystal. The one level that can be compared is (+1/0): r²SCAN, HSE06 and DD-RSH-CAM put it 93%, 100% and 90% of the way up their gaps, and differ by 10% of the gap. In HSE06 it is taken as shallow, with a hydrogen-like model's depth. These results aren't independent: each hybrid starts from r²SCAN's structures and spins and tries no other charge, and r²SCAN takes HSE06's band edges.", "Across a series of dopants on Ga's site in this crystal, r²SCAN, HSE06 and DD-RSH-CAM mostly agree on the trend of the levels that all three give as values. Among 19 dopants, 142 pairs of those levels have the same charges and lie at least 5% of the gap apart in some functional, and all three put 128 of these pairs in the same order. That leaves out any level that one of them doesn't settle, on which they may agree less. On whether a dopant can turn positive, negative, both or neither anywhere in the gap, they agree for 26 of the 29 whose stable charges all three give.", "The remaining notes are on the crystal's structure and ground state.", "At its size, the gap in r²SCAN is typically 20 to 40% too narrow, by our tests, and can be under half the real one."]}, "run_times": {"this_property": ["Our DFT code, r²SCAN DFPT permittivity and Born charges with their ground state (2 atoms, 8×8×8 k-mesh, further k-points of its own for the field's response): 8 s on 4 vCPUs (Intel Xeon).", "Our DFT code, RPA@r²SCAN dielectric matrix at one q-point with its ground state (2 atoms, 2×2×2 k-mesh, 408 empty bands, 150 eV screening cutoff): 3 s on 4 vCPUs (Intel Xeon).", "Our DFT code, DD-RSH-CAM single point (2 atoms, 7×7×7 k-mesh): 7 s on 16 vCPUs (Intel Xeon).", "Our DFT code, DD-RSH-CAM's screened stand-in single point with band energies (2 atoms, 7×7×7 k-mesh, bands at 1 k-point): 9 s on 16 vCPUs (Intel Xeon).", "Our DFT code, r²SCAN single point (2 atoms, 6×6×6 k-mesh): 3 s on 4 vCPUs (AMD EPYC).", "Our DFT code, HSE06 single point with band energies (2 atoms, 7×7×7 k-mesh, bands at 1 k-point): 8 s on 16 vCPUs (AMD EPYC).", "Our DFT code, r²SCAN single point with band energies (2 atoms, 7×7×7 k-mesh, bands at 4 k-points): 4 s on 4 vCPUs (AMD EPYC).", "Our DFT code, r²SCAN DFPT Γ-point phonons, permittivity and Born charges with their ground state (2 atoms, 8×8×8 k-mesh, further k-points of its own for the field's response): 16 s on 4 vCPUs (Intel Xeon).", "pydefect, finite-size charge corrections, 36 runs: 1 to 3 s each on 4 vCPUs (AMD EPYC), summing to 95 s.", "Its runs, timed or not, include those on the perfect crystal, and the semilocal search for the defect's structures."]}}